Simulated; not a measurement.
{"formula": "C26H36Al2Cl6N2", "space_group": "P-1", "property": "relaxed structure and formation energy", "method": {"name": "r²SCAN+rVV10", "program": "dft", "known_error": "On molecular and organic crystals with hydrogen in our tests, none with a Hubbard U, it put 14 formation energies 0.1 eV per atom below their measured enthalpies, and made volumes 5% too small, on average. Its competing phases and elements may have used any of our builds. Put on one zero, their energies agreed within 0.13 meV per atom in nine of ten, but about one magnetic run in fifty ended in another state."}, "notes": ["The hull is built from a list of measured and predicted phases of these elements, in the same method. Most of those were relaxed by a learned potential and then loosely by DFT, which in a few left the potential's cell as it was.", "The formation energy leaves out zero-point energy, which matters with so much hydrogen.", "The cohesive energy is relative to free atoms, and not to free molecules.", "An organic compound can lie far above the hull and still keep, since its bonds change only over high barriers.", "The groups are judged by their atoms' distances, and leave out bonds to metals.", "A label such as H1 counts that element's sites, in the structure's order.", "The formation energy is relative to N₂ molecules, H₂ molecules, fcc Al, graphite and Cl₂ molecules.", "Our list of phases has no other structure of this formula, so none was compared."], "caution": "Some of these results are doubtful; see the notes after them.", "values": {"formation_energy_eV_per_atom": -0.29, "energy_above_hull_meV_per_atom": 120, "cohesive_energy_eV_per_atom": 4.59, "band_gap_eV": 1.13, "gap_is_direct": false, "least_direct_gap_eV": 1.15, "density_g_per_cm3": 1.46, "volume_Å3_per_atom": 10.15, "magnetic_order": "none", "covalent_groups_of_non_metals_per_formula_unit": {"C26H36N2": 1}, "dimensions_of_bonding": 0, "is_polar": false, "nearest_neighbours_Å": {"H–C": 1.08, "N–C": 1.29, "C–C": 1.38, "N–Al": 1.99, "Al–Cl": 2.11}, "neighbours": {"N": "2 C at 1.29 and 1.45 Å (120° apart) and 1 Al at 1.99 Å", "H1, H2, H3, H4, H5, H6, H7, H8, H9, H10, H11, H12, H13, H14, H15, H16, H17 and H18": "1 C at 1.08 to 1.10 Å", "Al": "1 N at 1.99 Å and 3 Cl (2 at 2.11 and 1 at 2.12 Å) [AlNCl₃ tetrahedron, angles 100 to 115°]", "C1": "2 C at 1.40 and 1.41 Å and 1 N at 1.45 Å", "C2 and C6": "3 C at 1.39 to 1.52 Å", "C3, C9, C12 and C13": "3 H at 1.09 Å and 1 C at 1.53 Å", "C4": "1 H at 1.09 Å, 1 N at 1.29 Å and 1 C at 1.46 Å (N–C–C 123°)", "C5, C10 and C11": "1 H at 1.08 Å and 2 C at 1.38 to 1.40 Å (C–C–C 120 to 122°)", "C7 and C8": "1 H at 1.09 to 1.10 Å and 3 C at 1.51 to 1.53 Å", "Cl1, Cl2 and Cl3": "1 Al at 2.11 to 2.12 Å"}, "lowest_mixture_of_other_formulas": [{"formula": "CH4", "space_group": "I-43m", "share_of_atoms": 0.521, "formation_energy_eV_per_atom": -0.258, "structure_is_from": "the Materials Project"}, {"formula": "C", "share_of_atoms": 0.257}, {"formula": "Al(NH3)Cl3", "space_group": "Pbca", "share_of_atoms": 0.222, "formation_energy_eV_per_atom": -1.242, "structure_is_from": "the Materials Project"}], "energy_above_that_mixture_meV_per_atom": 120}, "structure": {"cell": {"a": 8.235, "b": 9.214, "c": 10.799, "alpha": 80.97, "beta": 78.59, "gamma": 65.95}, "sites": [["N", "2i", 0.1136, 0.0456, 0.349], ["H", "2i", 0.0546, 0.3755, 0.6755], ["H", "2i", 0.0375, 0.297, 0.5431], ["H", "2i", 0.0133, 0.6741, 0.7106], ["H", "2i", 0.0717, 0.5687, 0.934], ["H", "2i", 0.0828, 0.2138, 0.8817], ["H", "2i", 0.134, 0.5232, 0.4048], ["H", "2i", 0.1743, 0.0122, 0.5284], ["H", "2i", 0.1623, 0.4213, 0.8245], ["H", "2i", 0.1916, 0.6026, 0.1197], ["H", "2i", 0.2306, 0.7512, 0.3395], ["H", "2i", 0.3053, 0.4884, 0.8768], ["H", "2i", 0.2677, 0.6948, 0.547], ["H", "2i", 0.3, 0.9619, 0.9638], ["H", "2i", 0.2977, 0.494, 0.5959], ["H", "2i", 0.3307, 0.7064, 0.8977], ["H", "2i", 0.358, 0.516, 0.219], ["H", "2i", 0.3488, 0.6896, 0.1177], ["H", "2i", 0.4194, 0.5831, 0.6533], ["Al", "2i", 0.3413, 0.0726, 0.2724], ["C", "2i", -0.0013, 0.0404, 0.2658], ["C", "2i", 0.0162, 0.8921, 0.2334], ["C", "2i", 0.0404, 0.6408, 0.3732], ["C", "2i", 0.0798, 0.0149, 0.4696], ["C", "2i", 0.093, 0.103, 0.8521], ["C", "2i", 0.122, 0.813, 0.7815], ["C", "2i", 0.1401, 0.6565, 0.7409], ["C", "2i", 0.1438, 0.7318, 0.285], ["C", "2i", 0.1714, 0.5268, 0.8508], ["C", "2i", 0.2157, 0.9606, 0.899], ["C", "2i", 0.2315, 0.817, 0.8626], ["C", "2i", 0.2678, 0.6298, 0.1783], ["C", "2i", 0.2895, 0.6041, 0.6275], ["Cl", "2i", 0.3017, 0.2061, 0.095], ["Cl", "2i", 0.3892, 0.1907, 0.406], ["Cl", "2i", 0.4823, 0.1695, 0.7364]], "relaxed_in": "r²SCAN+rVV10", "before_relaxation": {"source": "a measured one from the Crystallography Open Database", "space_group": "P-1", "cell": {"a": 8.467, "b": 9.358, "c": 11.013, "alpha": 79.38, "beta": 77.97, "gamma": 66.03}, "sites": [["N", "2i", 0.1168, 0.0359, 0.349], ["H", "2i", 0.0198, 0.3874, 0.6746], ["H", "2i", 0.0248, 0.3, 0.5611], ["H", "2i", 0.0307, 0.6844, 0.7026], ["H", "2i", 0.0654, 0.5716, 0.9129], ["H", "2i", 0.0767, 0.1971, 0.8767], ["H", "2i", 0.1357, 0.5394, 0.4076], ["H", "2i", 0.1582, 0.0156, 0.5171], ["H", "2i", 0.1654, 0.4411, 0.8181], ["H", "2i", 0.1955, 0.6225, 0.1228], ["H", "2i", 0.2246, 0.7501, 0.3315], ["H", "2i", 0.2732, 0.5119, 0.8755], ["H", "2i", 0.2734, 0.6995, 0.5567], ["H", "2i", 0.2875, 0.9598, 0.9447], ["H", "2i", 0.2968, 0.5198, 0.5989], ["H", "2i", 0.3142, 0.7267, 0.8819], ["H", "2i", 0.3418, 0.5298, 0.2116], ["H", "2i", 0.3415, 0.6883, 0.1267], ["H", "2i", 0.4022, 0.5943, 0.6551], ["Al", "2i", 0.3406, 0.0635, 0.2732], ["C", "2i", 0.0001, 0.0355, 0.2677], ["C", "2i", 0.0209, 0.8899, 0.2342], ["C", "2i", 0.0512, 0.6374, 0.3717], ["C", "2i", 0.0797, 0.014, 0.4675], ["C", "2i", 0.0884, 0.1027, 0.8487], ["C", "2i", 0.1189, 0.8198, 0.7737], ["C", "2i", 0.1404, 0.667, 0.7341], ["C", "2i", 0.1486, 0.7309, 0.2832], ["C", "2i", 0.1632, 0.5359, 0.8454], ["C", "2i", 0.2128, 0.9615, 0.8905], ["C", "2i", 0.2278, 0.8229, 0.8531], ["C", "2i", 0.2677, 0.6341, 0.1763], ["C", "2i", 0.2919, 0.6155, 0.6265], ["Cl", "2i", 0.3032, 0.1895, 0.0963], ["Cl", "2i", 0.3736, 0.1874, 0.4008], ["Cl", "2i", 0.4816, 0.1715, 0.7268]]}}, "measured": ["Measured at 150 K: a = 8.467 Å, b = 9.358 Å, c = 11.013 Å, α = 79.38°, β = 77.97° and γ = 66.03° (Hinchliffe et al., Dalton Transactions, 2008; COD 7003136). The relaxed volume is 5.7% smaller. In the measured cell, the relaxed fractional coordinates put every atom but H within 0.17 Å of its measured place, and every H within 0.28 Å. A measured place of H is often rough, above all where it was found with X-rays, which hardly see H and put it too near the atom that it is bonded to."], "notes_on_the_results": {"notes": ["DFT reaches this structure both by itself and after a learned potential has taken the relaxation's first steps. No distortion of lower symmetry was looked for, except any that an order of spins or orbitals brings, so the crystal may be unstable against one.", "Its volume ends 6% smaller than in the measured structure from which it began. The calculation leaves out thermal and zero-point expansion.", "The strongest bonds, judged by their lengths, form separate Al₂C₂₆N₂H₃₆Cl₆ groups, and the shortest contact between those is H–H at 2.15 Å. Between atoms other than H it is C–Cl at 3.46 Å.", "No moments survive from a start with parallel spins.", "The band gap is indirect, from the zone-boundary point k = (0, 0.5, 0) to the zone-boundary point k = (0.5, 0, 0). The least direct gap lies at the zone-boundary point k = (0, 0.5, 0). Here k is in the reciprocal axes of the conventional cell.", "In our tests on crystals of molecules, so narrow a gap in r²SCAN+rVV10 was typically 25 to 40% narrower than HSE06's, which may itself be too narrow."]}, "run_times": {"relaxation_and_ground_state": ["The learned potential PET-MAD, first guess at the structure, which DFT may not use (72 atoms): 32 s on 4 vCPUs (Intel Xeon).", "r²SCAN+rVV10 single point, 2 runs (72 atoms, 12 k-points, spin-polarised): 13 s each on 16 vCPUs (AMD EPYC).", "r²SCAN+rVV10 relaxation, 4 runs (72 atoms): from 17 s (12 k-points, 11 steps) to 41 s (60 k-points, 2 steps) on 16 vCPUs, summing to 2.0 min.", "r²SCAN+rVV10 single point with band energies, 2 runs (72 atoms, 18 k-points): 31 s (bands at 29 k-points) and 55 s (bands at 69 k-points) on 16 vCPUs (Intel Xeon).", "Together these used 65 vCPU-minutes."]}}